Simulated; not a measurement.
{"formula": "CaRu2As2", "space_group": "I4/mmm", "property": "surface energy and work function", "of": {"face": "(0 0 1)", "terminations": ["As, with 2 Ru at 1.21 Å beneath it as cut", "Ca, with As at 1.38 Å beneath it as cut"]}, "method": {"name": "r²SCAN on a slab", "program": "dft", "known_error": "In our r²SCAN tests, work functions were 0.2 eV too low on average and up to 0.7 (37 faces of 16 crystals), and five elements' mean surface energies within 21% of measurement; compounds' are untested."}, "notes": ["The surface stress is rough: in our test on one face of a metal, it went from 0.8 to 1.9 N/m with the mesh and the thickness.", "The cut breaks 22.9 Ca–As (3.26 Å) and 5.7 As–As (2.77 Å) bonds per nm², for the two new faces together.", "The slab's two sides differ, so its energy and stress are their means, and any pair of numbers is in the order of the terminations.", "The slab is bare and stoichiometric. A learned potential (PET-OMat) chose its cut and starting positions, from which r²SCAN relaxed it, with its middle held. A reconstruction may have been missed, and no other thickness was tried."], "values": {"mean_surface_energy_J_per_m2": 0.81, "work_function_eV": [4.81, 2.38], "mean_tensile_surface_stress_averaged_over_directions_N_per_m": 0.5, "outer_atoms_move_out_from_slab_middle_A": [{"As": -0.13}, {"Ca": -0.36}]}, "structure": {"cell": {"a": 4.179, "c": 10.365}, "sites": [["Ca", "2a", 0, 0, 0], ["Ru", "4d", 0, 0.5, 0.25], ["As", "4e", 0, 0, 0.3664]], "relaxed_in": "r²SCAN", "starting_structure": "a calculated one from the Materials Project", "slab": {"atoms": 15, "thickness_A": 15.5, "surface_cell": {"a": 4.18, "b": 4.18, "gamma": 90.0}}}, "ground_state": {"method": "r²SCAN", "program": "dft", "energy_above_hull_meV_per_atom": 0, "magnetic_order": "none"}, "notes_on_the_results": {"notes": ["Another cut of this face gives 0.73 J/m²."]}, "run_times": {"this_property": ["The learned potential PET-OMat, first guess at the structure, which DFT may not use (5 atoms): 9 s on 4 vCPUs (AMD EPYC).", "The learned potential PET-OMat, screening and relaxations of candidate slabs, 3 runs (at most 112 atoms): from 28 s (1 face) to 1.9 min (12 faces) on 16 vCPUs, summing to 3.1 min.", "r²SCAN relaxation in a fixed cell, 5 runs (cell with vacuum): from 17 s (15 atoms, 81 k-points, 5 steps) to 75 s (40 atoms, 36 k-points, 5 steps) on 16 vCPUs (AMD EPYC), summing to 3.9 min.", "r²SCAN single point, 4 runs: from 16 s (5 atoms, 13×13×13 k-mesh) to 65 s (5 atoms, 2,275 k-points) on 4 vCPUs (AMD EPYC), summing to 2.8 min.", "r²SCAN single point, 6 runs: from 24 s (10 atoms, 1,300 k-points) to 79 s (40 atoms, 65 k-points, cell with vacuum) on 16 vCPUs (AMD EPYC), summing to 5.0 min.", "Together these used 3.4 vCPU-hours.", "These runs were for 5 cuts of its faces together."]}}